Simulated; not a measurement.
{"formula": "Co0.746Cu0.254", "space_group": "Fm-3m", "property": "random alloy", "of": {"alloy": "Co1-xCux", "x": 0.254}, "method": {"name": "r²SCAN on a special quasirandom cell of 63 atoms, at 0 K and without the entropy of mixing", "program": "The DFT code, and icet 4.0 for the arrangement", "known_error": "In our tests on eight alloys of two metals, the mixing energy missed the measured or fitted one by 17 meV per atom on average, and by 48 in Cu–Au; but only one of those (Fe–V) had Cr, Fe or Co, and in other tests the formation energies of several compounds of these metals were 100 to 200 meV per atom off."}, "notes": ["The cell's spins were started in the ferromagnetic order that was found for Co. No other start was tried, so a lower state may exist, and a real alloy's spins may be disordered. The mixing energy is taken from each end member's own lowest state, which for Cu has no moments.", "In our tests on metals, r²SCAN made strong magnets' moments 14% too large on average, and gave moments to many that have no magnetic order, which can also shift a mixing energy.", "The distances are means over each shared site's 12 nearest atoms.", "The formation energy is relative to ferromagnetic fcc Co (lower in r²SCAN than its usual form) and fcc Cu.", "r²SCAN puts the magnetic metals Cr, Fe and Co too low in energy beside many of their compounds, so one that has been made can seem unstable, most of all where that element is among its competing phases. In our tests, the formation energies of CoSb, Co₂P, Zr₂Co, HfCo₂, FeGe, FeSi and Cr₃Si lay about 0.1 to 0.2 eV per atom above measured ones, but those of Pt's alloys with Cr or Fe (CrPt₃, FePt, FePt₃ and Fe₃Pt) lay about as far below."], "values": {"mixing_energy_meV_per_atom": 94.9, "interaction_parameter_eV_per_shared_site": 0.501, "formation_energy_eV_per_atom": 0.095, "net_spin_moment_μB_per_atom": 1.37, "mean_sizes_of_spin_moments_in_atomic_spheres_μB": {"Co": 1.94, "Cu": 0.05}, "density_g_per_cm3": 9.08, "volume_Å3_per_atom": 10.99, "volume_above_vegards_law_percent": 0.0, "mean_nearest_neighbour_distances_Å": {"Co–Co": 2.48, "Co–Cu": 2.51, "Cu–Cu": 2.49}}, "structure": {"cell": {"a": 3.529}, "sites": [[{"Co": 0.746, "Cu": 0.254}, "4a", 0, 0, 0]], "relaxed_in": "r²SCAN", "starting_structure": "one between the relaxed Co and Cu, both begun in the structure of Co, which is a measured one from the Crystallography Open Database"}, "ground_state": {"method": "r²SCAN", "program": "dft", "energy_above_hull_meV_per_atom": 95}, "notes_on_the_results": {"notes": ["The mixing energy takes the end members on the cell's own k-points, and would be 94.9 meV per atom with them on their usual meshes. In our tests on small cells of metals, the k-points left errors of up to 4 meV per atom in the mixing energy.", "The structure is the supercell's average, in Co's symmetry, and the atoms lie up to 0.09 Å from its sites. A learned potential took the relaxation's first steps, and DFT finished it."]}, "run_times": {"this_property": ["r²SCAN single point, 16 runs: from 1 s (1 atom, 17×17×17 k-mesh, light settings) to 91 s (1 atom, 9,450 k-points, spin-polarised) on 4 vCPUs, summing to 3.2 min.", "r²SCAN single point (63 atoms, 150 k-points, spin-polarised): 3.0 h on 32 vCPUs (AMD EPYC).", "r²SCAN relaxation, 7 runs: from 3 s (1 atom, 20×20×20 k-mesh, 3 steps) to 49 s (2 atoms, 4,000 k-points, spin-polarised, 8 steps) on 4 vCPUs, summing to 2.7 min.", "r²SCAN relaxation, 3 runs (spin-polarised): from 19 s (2 atoms, 10,976 k-points, 5 steps) to 5.9 h (63 atoms, 4×4×4 k-mesh, 4 steps) on 16 vCPUs (AMD EPYC), summing to 5.9 h.", "r²SCAN single point with band energies, 2 runs (1 atom, bands at 515 k-points): 2 s (16×16×16 k-mesh) and 11 s (27×27×27 k-mesh, spin-polarised) on 4 vCPUs (AMD EPYC).", "The learned potential PET-MAD, first guess at the structure, which DFT may not use (1 atom): 6 s on 4 vCPUs (AMD EPYC).", "The learned potential PET-OMat, relaxations of the shaken end members, with the choice of their supercell (63 atoms): 24 s on 4 vCPUs (AMD EPYC).", "icet and the learned potential PET-OMat, search for a special quasirandom structure, and its relaxation to start DFT from (63 atoms): 24 s on 4 vCPUs (AMD EPYC).", "Together these used 190 vCPU-hours.", "Its runs, timed or not, include those on its pure end members."]}}